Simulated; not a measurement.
{"formula": "Bi6TeO12", "space_group": "R-3", "property": "spin–orbit splittings at the band edges", "method": {"name": "r²SCAN with spin–orbit coupling", "program": "dft", "known_error": "In our tests on 11 semiconductors with no atom heavier than tellurium, r²SCAN's split-off energies were typically 5% under the measured ones (in Carrier and Wei, arXiv:cond-mat/0403409), while its gaps are usually too narrow, and its spin splittings have had only one test against measurement (Sakano et al., arXiv:1205.3005)."}, "notes": ["The bands, and so the gap, were made self-consistent with spin–orbit coupling, with no atom moved.", "The crystal has an inversion, which with time reversal keeps every level twofold, so no band's spins are split.", "Coordinates of k are in the reciprocal axes of the conventional cell.", "The remaining notes are on the crystal's structure and ground state.", "With spin–orbit coupling a gap in r²SCAN is usually too narrow, so it needn't be nearer the real one than the gap without."], "structure": {"cell": {"a": 10.501, "c": 9.341}, "sites": [["Bi", "18f", 0.0459, 0.236, 0.6573], ["Te", "3a", 0, 0, 0], ["O", "18f", 0.0413, 0.1704, 0.8846], ["O", "18f", 0.0386, 0.1999, 0.3895]], "relaxed_in": "r²SCAN", "starting_structure": "a calculated one from the Open Quantum Materials Database"}, "values": {"r²SCAN_gap_without_the_coupling_eV": 2.91, "r²SCAN_gap_with_the_coupling_eV": 2.69, "valence_top_at": "near k = (0, 0, 0.91)", "conduction_bottom_at": "near k = (0.72, −0.55, 0.46)", "valence_spin_splitting_meV": 0, "valence_spin_splitting_coefficient_α_eV_Å": 0, "conduction_spin_splitting_meV": 0, "conduction_spin_splitting_coefficient_α_eV_Å": 0}, "ground_state": {"method": "r²SCAN", "program": "dft", "energy_above_hull_meV_per_atom": 12, "magnetic_order": "none"}, "notes_on_the_results": {"notes": ["Without the coupling, neither edge is a threefold level that lies clear of the other bands, so no split-off energy is given.", "The remaining notes are on the crystal's structure and ground state.", "Without spin–orbit coupling, a wide gap in r²SCAN of an oxide of Bi is typically within about 10% of the measured edge of absorption."]}, "run_times": {"this_property": ["r²SCAN+SOC single point with band energies (19 atoms, 54 k-points, with a search for the band edges over many further k-points): 9.0 min on 16 vCPUs (Intel Xeon)."]}}